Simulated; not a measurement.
{"formula": "Y2Ni4GeAs3", "space_group": "P-4m2", "property": "electric field gradients and quadrupole couplings", "method": {"name": "r²SCAN", "program": "our DFT code", "known_error": "In our tests on 74 crystals, 83 quadrupole couplings of various elements lay typically 10% from the measured ones, and within 25% four times in five, though small ones can be far off."}, "notes": ["The gradients are for atoms at rest. Vzz is the tensor's principal value of largest size. A coupling is the size of eQVzz/h, for the isotope's tabulated quadrupole moment Q (Stone, IAEA, INDC(NDS)-0833, 2021). A site's number counts its element's sites in the structure's order."], "caution": "Some of these results are doubtful; see the notes after them.", "structure": {"cell": {"a": 4.055, "c": 9.583}, "sites": [["Y", "2g", 0, 0.5, 0.2462], ["Ni", "1a", 0, 0, 0], ["Ni", "1b", 0.5, 0.5, 0], ["Ni", "2g", 0, 0.5, 0.6266], ["Ge", "1c", 0.5, 0.5, 0.5], ["As", "1d", 0, 0, 0.5], ["As", "2g", 0, 0.5, 0.8684]], "relaxed_in": "r²SCAN", "starting_structure": "a calculated one from the Alexandria database"}, "values": {"sites": {"Y": {"Vzz_1e21_V_per_m2": -1.72, "asymmetry": 0.75}, "Ni1": {"Vzz_1e21_V_per_m2": 0.5, "asymmetry": 0.0, "isotope": "61Ni", "quadrupole_coupling_size_MHz": 1.95, "highest_NQR_line_MHz": 0.976}, "Ni2": {"Vzz_1e21_V_per_m2": 0.15, "asymmetry": 0.0, "isotope": "61Ni", "quadrupole_coupling_size_MHz": 0.582, "highest_NQR_line_MHz": 0.291}, "Ni3": {"Vzz_1e21_V_per_m2": 1.02, "asymmetry": 0.45, "isotope": "61Ni", "quadrupole_coupling_size_MHz": 4.01, "highest_NQR_line_MHz": 2.08}, "Ge": {"Vzz_1e21_V_per_m2": -11.3, "asymmetry": 0.0, "isotope": "73Ge", "quadrupole_coupling_size_MHz": 53.5, "highest_NQR_line_MHz": 8.91}, "As1": {"Vzz_1e21_V_per_m2": -10.0, "asymmetry": 0.0, "Vzz_axis": "along c", "isotope": "75As", "quadrupole_coupling_size_MHz": 75.5, "highest_NQR_line_MHz": 37.8}, "As2": {"Vzz_1e21_V_per_m2": 0.35, "asymmetry": 0.42, "Vzz_axis": "at right angles to c", "isotope": "75As", "quadrupole_coupling_size_MHz": 2.64, "highest_NQR_line_MHz": 1.36}}}, "ground_state": {"method": "r²SCAN", "program": "our DFT code", "energy_above_hull_meV_per_atom": 57, "magnetic_order": "none"}, "notes_on_the_results": {"notes": ["At As2, a coarser mesh of k-points changes the gradient by 17%.", "By Löwdin's projections, As1's p orbital along the axis of Vzz holds 1.36 electrons, and the two across it 1.15 each on average; As2's p orbital along the axis of Vzz holds 1.32 electrons, and the two across it 1.31 each on average. These counts move charge from anions to cations, so they compare only between sites with like neighbours, and to about 0.03 electron. In our tests such counts followed large changes of a gradient, but not always those of about 10%.", "The gradient at Ni1, Ni2 and Ni3 is less sure than the known error says. In our repeats of gradients over 0.3 × 10²¹ V/m² that passed our other checks, our DFT code's and VASP's sizes differed by over a quarter at 17 of 48 sites of Ni and 12 of 44 of Ir, against 4% of all others.", "At Y, Ni1, Ni2, Ni3 and Ge, a coarser mesh of k-points may change the gradient by up to a quarter, or by 0.04 × 10²¹ V/m² where it is small."]}, "run_times": {"this_property": ["Our DFT code, r²SCAN single point with electric field gradients (10 atoms, 2,352 k-points): 57 s on 16 vCPUs (Intel Xeon).", "Our DFT code, r²SCAN single point with electric field gradients (10 atoms, 1,210 k-points): 2.2 min on 4 vCPUs (Intel Xeon).", "Our DFT code, r²SCAN single point (10 atoms, 576 k-points): 80 s on 4 vCPUs (Intel Xeon).", "Together these used 30 vCPU-minutes."]}}